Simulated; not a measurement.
{"formula": "Rb2Na2ThS4", "space_group": "C2/m", "property": "relaxed structure and formation energy", "method": {"name": "r²SCAN+rVV10", "program": "our DFT code"}, "notes": ["A learned potential took the relaxation's first steps, and DFT finished it. No distortion of lower symmetry was looked for, except any that an order of spins or orbitals brings, so the crystal may be unstable against one.", "The values with spin–orbit coupling rest on a further run, with no atom moved. All the others leave it out. In our tests on ThN and ThTe, the coupling raised the formation energy by 0.01 eV per atom in our DFT code, but by 0.06 and 0.03 in VASP.", "The hull is built from a list of measured and predicted phases of these elements, in the same method. Most of those were relaxed by a learned potential and then loosely by DFT, which in a few left the potential's cell as it was.", "In our tests the cohesive energies of Th to Cm missed by up to 1 eV per atom.", "A label such as S1 counts that element's sites, in the structure's order.", "The formation energy is relative to bcc Rb, bcc Na, fcc Th and orthorhombic S₈.", "Our list of phases has no other structure of this formula, so none was compared.", "Thorium has no stable isotope, so this crystal is radioactive.", "The gap in r²SCAN+rVV10 is typically 20 to 30% too narrow, by our tests."], "structure": {"cell": {"a": 15.906, "b": 4.315, "c": 7.858, "beta": 111.64}, "sites": [["Rb", "4i", 0.1383, 0, 0.5558], ["Na", "4i", 0.3185, 0, 0.0235], ["Th", "2a", 0, 0, 0], ["S", "4i", 0.1887, 0, 0.1773], ["S", "4i", 0.4929, 0, 0.2315]], "relaxed_in": "r²SCAN+rVV10", "before_relaxation": {"source": "a calculated one from the Alexandria database", "space_group": "C2/m", "cell": {"a": 16.209, "b": 4.36, "c": 8.149, "beta": 113.66}, "sites": [["Rb", "4i", 0.1427, 0, 0.5479], ["Na", "4i", 0.3213, 0, 0.0294], ["Th", "2a", 0, 0, 0], ["S", "4i", 0.1895, 0, 0.172], ["S", "4i", 0.499, 0, 0.2259]]}}, "values": {"formation_energy_eV_per_atom": -1.673, "energy_above_hull_meV_per_atom": 59, "cohesive_energy_eV_per_atom": 4.18, "band_gap_eV": 3.08, "gap_is_direct": true, "least_direct_gap_eV": 3.08, "density_g_per_cm3": 3.82, "volume_Å3_per_atom": 27.85, "magnetic_order": "none", "formation_energy_with_spin_orbit_eV_per_atom": -1.672, "band_gap_with_spin_orbit_eV": 3.07, "least_direct_gap_with_spin_orbit_eV": 3.07, "dimensions_of_bonding": 3, "is_polar": false, "nearest_neighbours_Å": {"Na–S": 2.65, "Th–S": 2.8, "Rb–S": 3.35}, "neighbours": {"Rb": "7 S at 3.35 to 3.79 Å and 3 Na (1 at 3.74 and 2 at 3.79 Å)", "Na": "4 S (3 at 2.65 and 1 at 2.75 Å) [NaS₄ tetrahedron, angles 100 to 121°]", "Th": "6 S (2 at 2.80 and 4 at 2.85 Å) [ThS₆ octahedron, angles 82 to 98°]", "S1": "3 Na (2 at 2.65 and 1 at 2.75 Å), 1 Th at 2.80 Å and 3 Rb (1 at 3.35 and 2 at 3.52 Å)", "S2": "1 Na at 2.65 Å, 2 Th at 2.85 Å and 4 Rb (2 at 3.49 and 2 at 3.79 Å)"}, "shortest_distances_of_other_pairs_Å": {"Na–Na": 2.99, "Na–Th": 3.66}, "lowest_mixture_of_other_formulas": [{"formula": "Rb3NaTh2S6", "space_group": "C2/m", "share_of_atoms": 0.667, "formation_energy_eV_per_atom": -1.955, "structure_is_from": "Alexandria"}, {"formula": "Na2S", "space_group": "Fm-3m", "share_of_atoms": 0.167, "formation_energy_eV_per_atom": -1.271, "structure_is_from": "the Materials Project"}, {"formula": "RbNaS", "space_group": "P4/nmm", "share_of_atoms": 0.167, "formation_energy_eV_per_atom": -1.297, "structure_is_from": "the Materials Project"}], "energy_above_that_mixture_meV_per_atom": 59}, "notes_on_the_results": {"notes": ["Through its 4 S, Na shares edges with 2 Na and 2 Th, and corners with 2 Na (Na–S–Na 109°) and 1 Th. Through its 6 S, Th shares edges with 4 Na and 2 Th, and corners with 2 Na. That count leaves out Rb.", "No moments survive from a start with parallel spins.", "The band gap is direct, at Γ."], "on_the_method": {"known_error": "On compounds with a large volume per atom in our tests, it missed measured formation enthalpies by 0.06 eV per atom and volumes by 1.7% on average. Its competing phases and elements may have used any of our builds. Put on one zero, their energies agreed within 0.13 meV per atom in nine of ten, but about one magnetic run in fifty ended in another state."}}, "run_times": {"relaxation_and_ground_state": ["The learned potential PET-MAD, first guess at the structure, which DFT may not use (9 atoms): 12 s on 4 vCPUs (AMD EPYC).", "Our DFT code, r²SCAN+rVV10 single point, 3 runs (9 atoms): from 9 s (24 k-points) to 23 s (160 k-points) on 4 vCPUs (Intel Xeon), summing to 44 s.", "Our DFT code, r²SCAN+rVV10 relaxation (9 atoms, 36 k-points, 5 steps): 29 s on 4 vCPUs (Intel Xeon).", "Our DFT code, r²SCAN+rVV10 single point with band energies (9 atoms, 48 k-points, bands at 100 k-points): 9 s on 16 vCPUs (Intel Xeon).", "Our DFT code, r²SCAN+rVV10 single point with band energies, 2 runs (9 atoms, 48 k-points): 10 s (bands at 10 k-points) and 12 s (bands at 32 k-points) on 4 vCPUs (Intel Xeon).", "Our DFT code, r²SCAN+rVV10+SOC single point with band energies (9 atoms, 24 k-points, bands at 10 k-points): 14 s on 16 vCPUs (Intel Xeon).", "Together these used 13 vCPU-minutes."]}}